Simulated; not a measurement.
{"formula": "Sr2CaWO6", "space_group": "P2_1/c", "property": "relaxed structure and ground state", "method": {"name": "MS2", "program": "VASP 6.6.1", "in_general": "The crystal is relaxed with density functional theory in VASP, a plane-wave PAW code, using MS2, a meta-GGA functional, with spin. DFT starts from a learned potential's guess (PET-MAD or PET-OMat) where that lies near the starting structure, and from the starting structure too where the guess goes far. A few collinear magnetic orders are tried wherever a moment survives, and the relaxation keeps the starting symmetry unless such an order lowers it. All this is at 0 K, for perfectly ordered crystals, without zero-point energy, spin–orbit coupling, a Hubbard U or long-range dispersion forces. VASP gives the energies, forces and stresses, and our own optimiser moves the atoms and the cell, with the stress corrected for the finite cutoff. In our tests, runs on one structure settled in states up to 0.17 eV per atom apart, and volumes were up to 8% too small."}, "values": {"volume_Å3_per_atom": 13.83, "density_g_per_cm3": 5.94, "formation_energy_eV_per_atom": -2.86, "band_gap_eV": 3.42, "least_direct_gap_eV": 3.46, "magnetic_order": "none"}, "structure": {"cell": {"a": 5.752, "b": 5.879, "c": 10.015, "beta": 125.22}, "sites": [["Sr", "4e", 0.2384, 0.044, 0.7485], ["Ca", "2a", 0, 0, 0], ["W", "2d", 0.5, 0, 0.5], ["O", "4e", 0.1918, 0.1876, 0.4603], ["O", "4e", 0.2685, 0.7327, 0.452], ["O", "4e", 0.3556, 0.0277, 0.2731]], "relaxed_in": "MS2", "starting_structure": "a measured one from the Crystallography Open Database", "before_relaxation": {"space_group": "P2_1/c", "cell": {"a": 5.8, "b": 5.813, "c": 10.047, "beta": 125.23}, "sites": [["Sr", "4e", 0.2488, 0.0358, 0.7498], ["Ca", "2a", 0, 0, 0], ["W", "2d", 0.5, 0, 0.5], ["O", "4e", 0.181, 0.169, 0.458], ["O", "4e", 0.299, 0.717, 0.46], ["O", "4e", 0.355, 0.018, 0.276]]}}, "measured": ["Measured at 293 K: a = 5.800 Å, b = 5.813 Å, c = 10.047 Å and β = 125.23° (Madariaga et al., Acta Crystallographica B, 2010; COD 2104688). The relaxed volume is the same. In the measured cell, the relaxed fractional coordinates put every atom within 0.18 Å of its measured place."], "notes_on_the_results": {"notes": ["Relaxed Sr₂CaWO₆: space group P2_1/c, 20 atoms in the primitive cell, 13.83 Å³ per atom, 5.94 g/cm³", "Neighbours: Sr has 8 O at 2.50 to 2.91 Å [2 more O at 3.32 to 3.41 Å]. Ca has 6 O (4 at 2.29 and 2 at 2.31 Å) [CaO₆ octahedron]. W has 6 O (4 at 1.92 and 2 at 1.93 Å) [WO₆ octahedron]. O1 has 1 W at 1.92 Å, 1 Ca at 2.29 Å and 3 Sr (1 at 2.53, 1 at 2.78 and 1 at 2.87 Å). O2 has 1 W at 1.93 Å, 1 Ca at 2.31 Å and 3 Sr (1 at 2.53, 1 at 2.74 and 1 at 2.91 Å). O3 has 1 W at 1.92 Å, 1 Ca at 2.29 Å and 2 Sr at 2.50 and 2.58 Å. The shortest Sr–Ca distance is 3.37 Å and Sr–W 3.38 Å.", "DFT ends in this structure both from the starting structure and from a learned potential's guess.", "Formation energy: −2.860 eV per atom, from fcc Sr (space group Fm-3m), fcc Ca (space group Fm-3m), bcc W (space group Im-3m) and O₂ molecules.", "Magnetism: no moments survive from a start with parallel spins.", "Band gap (MS2): 3.42 eV, indirect, from a point near k = (0.03, 0.37, 0.17) to Γ. The least direct gap is 3.46 eV, at Γ. Here k is in the reciprocal axes of the conventional cell."]}, "run_times": {"this_calculation": ["VASP, MS2 single point, 2 runs (20 atoms, 24 k-points, spin-polarised, light settings): 15 to 35 min each on 4 vCPUs.", "VASP, MS2 single point (20 atoms, 72 k-points): 3.2 min on 16 vCPUs (AMD EPYC).", "The learned potential PET-OMat, finite-difference Hessian to precondition DFT's relaxation, 2 runs (20 atoms): 10 to 11 s each on 4 vCPUs (AMD EPYC).", "VASP, MS2 relaxation, 2 runs (20 atoms): 5.6 min (24 k-points, 3 steps) and 9.5 min (12 k-points, 7 steps) on 16 vCPUs.", "VASP, MS2 single point with band energies (20 atoms, 36 k-points, bands at 159 k-points): 15 min on 16 vCPUs (AMD EPYC).", "Together these used 12 vCPU-hours."]}}